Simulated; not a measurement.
{"formula": "CaAg6F8", "space_group": "R-3", "property": "spin–orbit splittings at the band edges", "method": {"name": "r²SCAN with spin–orbit coupling", "program": "dft", "known_error": "In our tests on 11 semiconductors with no atom heavier than tellurium, r²SCAN's split-off energies were typically 5% under the measured ones (in Carrier and Wei, arXiv:cond-mat/0403409), while its gaps are usually too narrow, and its spin splittings have had only one test against measurement (Sakano et al., arXiv:1205.3005)."}, "notes": ["The bands, and so the gap, were made self-consistent with spin–orbit coupling, with no atom moved.", "The crystal has an inversion, which with time reversal keeps every level twofold, so no band's spins are split.", "The remaining notes are on the crystal's structure and ground state.", "r²SCAN puts Cu's and Ag's filled d levels too high, so such a compound's gap is typically 1 to 2 eV too narrow, and can close."], "structure": {"cell": {"a": 9.761, "c": 7.941}, "sites": [["Ag", "18f", -0.006, 0.2221, 0.3642], ["Ca", "3a", 0, 0, 0], ["F", "6c", 0, 0, 0.3049], ["F", "18f", 0.0472, 0.8031, 0.1074]], "relaxed_in": "r²SCAN", "starting_structure": "a calculated one from the Alexandria database"}, "values": {"r²SCAN_gap_without_the_coupling_eV": 1.16, "r²SCAN_gap_with_the_coupling_eV": 1.05, "valence_top_at": "Γ", "conduction_bottom_at": "Γ", "valence_spin_splitting_meV": 0, "valence_spin_splitting_coefficient_α_eV_Å": 0, "conduction_spin_splitting_meV": 0, "conduction_spin_splitting_coefficient_α_eV_Å": 0}, "ground_state": {"method": "r²SCAN", "program": "dft", "energy_above_hull_meV_per_atom": 63, "magnetic_order": "none"}, "notes_on_the_results": {"notes": ["Without the coupling, neither edge is a threefold level that lies clear of the other bands, so no split-off energy is given."]}, "run_times": {"this_property": ["r²SCAN+SOC single point with band energies (15 atoms, 54 k-points, with a search for the band edges over many further k-points): 17 s on 16 vCPUs (AMD EPYC)."]}}